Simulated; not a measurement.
{"material": "Hf0.5Zr0.5O2 with Al on 6.25% of the cation sites, Ga on 6.25% of the cation sites and compensating vacancies on 3.12% of the O sites, stress-free", "series": ["Hf0.5Zr0.5O2 with 2 X on cation sites, 2 Ga on cation sites and 2 anion vacancies, in a cell of 32 formula units, stress-free: the element X changes", "Hf0.5Zr0.5O2 with 2 Al on cation sites, 2 X on cation sites and 2 anion vacancies, in a cell of 32 formula units, stress-free: the element X changes", "Hf0.5Zr0.5O2 with n Al on cation sites, n Ga on cation sites and n anion vacancies, in a cell of 32 formula units, stress-free: the number n changes", "Fluorite oxides with 2 Al on cation sites, 2 Ga on cation sites and 2 anion vacancies, in a cell of 32 formula units, stress-free: the host changes"], "method": "Plane-wave PAW DFT in our DFT code, with static nuclei, in a neutral periodic cell of 32 formula units, Hf14Zr14Al2Ga2O62. Structures were searched with the learned potential PET-MAD, which also proposed the steps, and relaxed on r²SCAN+rVV10's forces at the k-point (¼, ¼, ¼). Values in r²SCAN, PBEsol and LDA are each relaxed again in that functional, on its own lattice, and HSE06's are single points on the r²SCAN+rVV10 structures. Energies, gaps and charges are taken on four k-points that include Γ, after a search for lower electronic states, which also tries spin in the main method, and in the others if the gap is narrow. A gap is between the last filled and the first empty level there, a defect's included. The smooth cutoff is centred at 570 eV, or 510 eV in HSE06. The cell's edges are free and its angles held, but for the monoclinic phase's own. The polar phase's long axis is a, its polar and spacer layers alternate along b, and its polar axis is c. Space groups are those of the pure oxides. Each phase was tested for a plateau by relaxing its atoms further, towards 0.001 eV/Å, and then its cell if they moved, and any fall of over 0.5 meV per formula unit was kept. The cations are in one fixed quasi-random arrangement. Coordinations are Hoppe's effective ones, with their weighted bond lengths. PET-MAD tried each compensating vacancy or guest anion on each site in turn, separately in each stress-free phase. With several such vacancies that reaches only a few of their arrangements, so a phase's lowest one may lie several to tens of meV per formula unit under the one that is given. The search for the tetragonal phase leans against forms in which Hf and Zr lose their eighth bond, and of two searches for a sevenfold phase, one that keeps it whole is preferred to one that half collapses. Two cells' levels are lined up by the mean electrostatic potential at their O atoms. There is no vibrational, surface or interface energy.", "known_errors": ["The checks against measurements give mean differences, for r²SCAN+rVV10 unless another method is named. Our marks were set beforehand. A value's is in brackets, and changes between compositions or stresses have to be within 50% of their size, with 80% going the right way.", "The polar phase's lattice constants, against measured ones of HfO2 with Ce, Y or Zr and of ZrO2: 0.6% off on 16 values (mark 1%). This met our marks.", "The HSE06 gap, against a film of Hf0.5Zr0.5O2: 6% too high on 1 value (mark 10%). This met our marks.", "The tetragonal phase's energy over the monoclinic's at 0 K, against the heats of that change in hot HfO2 and ZrO2: 28% too high on 2 values (mark 30%); the change is 98% off. This missed our marks.", "Whether the dopants with which one lab found a high remanent polarisation (Y, La, Sr, Ba, Nd, Sm and Er) favour polar over monoclinic HfO2, at 6.25%, more than those with a low one (Al, Ga, In, Mg, Co and Ni): 42 of 42 pairs go the right way. This met our marks. The order within either group wasn't tested.", "Which way HfO2's phases move with more Y, Sr, Ba, Mg or Ce, against experiment: 5 of 6 go the right way. This met our marks. The wrong one is Mg's.", "Other dopants weren't checked, nor the effects of vacancies or strain.", "VASP's r²SCAN+rVV10 differs by 6% on 23 energies (of 36 meV per formula unit on average).", "In undoped crystals, on 33 energies (of 47 meV per formula unit on average), the differences from the RPA are 6% for r²SCAN+rVV10, 33% for r²SCAN, 13% for PBEsol, 35% for LDA and 50% for HSE06.", "A doped cell's stress-free phases are searched twice, the second time harder. So a lower form may remain.", "Another quasi-random arrangement of the dopants changed 84 energies between phases by 24% on average, and 28 meV per formula unit at most."], "doubts": ["Some of these results are doubtful; see the notes after them."], "energy_over_the_polar_phase_meV_per_formula_unit": {"monoclinic (P2₁/c)": {"r²SCAN+rVV10": -39.1, "r²SCAN": -51.1, "PBEsol": -52.9, "LDA": -43.8, "HSE06": -60.8, "methods_agree_on_the_sign": "yes"}, "antipolar orthorhombic (Pbca)": {"r²SCAN+rVV10": 14.5, "r²SCAN": 22.5, "PBEsol": 14.4, "LDA": 7.6, "HSE06": 28.6, "methods_agree_on_the_sign": "yes"}, "tetragonal (P4₂/nmc)": {"r²SCAN+rVV10": -29.9, "r²SCAN": -30.8, "PBEsol": -29.6, "LDA": -36.5, "HSE06": -33.6, "methods_agree_on_the_sign": "yes"}}, "lowest_of_these": {"r²SCAN+rVV10": "monoclinic", "r²SCAN": "monoclinic", "PBEsol": "monoclinic", "LDA": "monoclinic", "HSE06": "monoclinic"}, "r²SCAN+rVV10_over_the_polar_phase_in_two_other_quasi_random_arrangements_searched_once_meV_per_formula_unit": [{"monoclinic": -37.2, "antipolar": 10.6, "tetragonal": -13.7}, {"monoclinic": -35.7, "antipolar": 16.6, "tetragonal": -20.7}], "changes": {"from": "Hf0.5Zr0.5O2, stress-free", "the monoclinic (P2₁/c) phase's energy over the polar phase's, in meV per formula unit": {"r²SCAN+rVV10": -0.2, "r²SCAN": 4.6, "PBEsol": 3.5, "LDA": 0.4, "HSE06": 4.8, "methods_agree_on_the_sign": "too close to tell"}, "the antipolar orthorhombic (Pbca) phase's energy over the polar phase's, in meV per formula unit": {"r²SCAN+rVV10": 31.3, "r²SCAN": 35.5, "PBEsol": 28.4, "LDA": 23.5, "HSE06": 39.1, "methods_agree_on_the_sign": "yes"}, "the tetragonal (P4₂/nmc) phase's energy over the polar phase's, in meV per formula unit": {"r²SCAN+rVV10": -83.8, "r²SCAN": -87.2, "PBEsol": -80.1, "LDA": -75.7, "HSE06": -87.8, "methods_agree_on_the_sign": "yes"}, "the polar phase's gap, in eV": {"r²SCAN+rVV10": -0.24, "r²SCAN": -0.2, "PBEsol": -0.2, "LDA": -0.21, "HSE06": -0.24, "methods_agree_on_the_sign": "yes"}, "the polar phase's last filled and first empty levels, in eV": {"HSE06": [0.0, -0.24]}}, "phases": {"polar orthorhombic (Pca2₁)": {"search": "PET-MAD relaxed 363 starts, of which 134 kept this phase, and r²SCAN+rVV10 refined 5.", "r²SCAN+rVV10": {"a_b_c_A": [5.249, 5.008, 5.052], "volume_per_cation_site_A3": 33.2, "by_element": {"Al": {"coordination": 4.9, "bond_A": 1.889, "bader_charge_e": 2.59}, "Hf": {"coordination": 6.3, "bond_A": 2.114, "bader_charge_e": 2.72}, "Zr": {"coordination": 6.4, "bond_A": 2.127, "bader_charge_e": 2.68}, "Ga": {"coordination": 5.3, "bond_A": 1.965, "bader_charge_e": 2.01}, "O": {"coordination": 3.2, "bond_A": 2.092, "bader_charge_e": -1.37}}, "mean_anion_shifts_from_fluorite_A": {"tetragonal_along_a": 0.385, "polar_along_c": 0.188, "antipolar_along_c": 0.233}, "rms_shift_from_the_pure_phase_A": 0.29}, "r²SCAN": {"a_b_c_A": [5.27, 5.019, 5.066]}, "PBEsol": {"a_b_c_A": [5.24, 5.006, 5.047]}, "LDA": {"a_b_c_A": [5.188, 4.968, 5.005]}, "gap_eV": {"r²SCAN+rVV10": 4.34, "r²SCAN": 4.38, "PBEsol": 3.83, "LDA": 3.84, "HSE06": 5.48}, "lowest_sites_found": [{"what": "anion vacancy", "bonded_sites": ["Ga", "Hf", "Zr"], "nearest_dopant_A": 2.1, "nearest_vacancy_A": 2.8}, {"what": "anion vacancy", "bonded_sites": ["Ga", "Zr", "Zr"], "nearest_dopant_A": 2.2, "nearest_vacancy_A": 2.8}]}, "monoclinic (P2₁/c)": {"search": "PET-MAD relaxed 171 starts, of which 166 kept this phase, and r²SCAN+rVV10 refined 2.", "r²SCAN+rVV10": {"a_b_c_A": [5.28, 5.087, 5.141], "angles_deg": [90.0, 90.0, 99.1], "volume_per_cation_site_A3": 34.09, "by_element": {"Al": {"coordination": 5.1, "bond_A": 1.907, "bader_charge_e": 2.59}, "Hf": {"coordination": 6.6, "bond_A": 2.118, "bader_charge_e": 2.72}, "Zr": {"coordination": 6.4, "bond_A": 2.123, "bader_charge_e": 2.67}, "Ga": {"coordination": 4.9, "bond_A": 1.947, "bader_charge_e": 2.0}, "O": {"coordination": 3.3, "bond_A": 2.095, "bader_charge_e": -1.36}}}, "r²SCAN": {"a_b_c_A": [5.299, 5.104, 5.148], "angles_deg": [90.0, 90.0, 99.2]}, "PBEsol": {"a_b_c_A": [5.276, 5.086, 5.14], "angles_deg": [90.0, 90.0, 99.4]}, "LDA": {"a_b_c_A": [5.227, 5.042, 5.103], "angles_deg": [90.0, 90.0, 99.3]}, "gap_eV": {"r²SCAN+rVV10": 4.18, "r²SCAN": 4.22, "PBEsol": 3.74, "LDA": 3.71, "HSE06": 5.32}, "last_filled_and_first_empty_levels'_shifts_from_the_polar_phase_eV": {"HSE06": [0.04, -0.11]}, "lowest_sites_found": [{"what": "anion vacancy", "bonded_sites": ["Al", "Hf", "Zr"], "nearest_dopant_A": 2.1, "nearest_vacancy_A": 5.6}, {"what": "anion vacancy", "bonded_sites": ["Ga", "Zr", "Zr"], "nearest_dopant_A": 2.0, "nearest_vacancy_A": 5.6}]}, "antipolar orthorhombic (Pbca)": {"search": "PET-MAD relaxed 171 starts, of which 168 kept this phase, and r²SCAN+rVV10 refined 18.", "r²SCAN+rVV10": {"a_b_c_A": [5.172, 5.012, 5.042], "volume_per_cation_site_A3": 32.67, "by_element": {"Al": {"coordination": 5.3, "bond_A": 1.928, "bader_charge_e": 2.6}, "Hf": {"coordination": 6.7, "bond_A": 2.123, "bader_charge_e": 2.72}, "Zr": {"coordination": 6.6, "bond_A": 2.142, "bader_charge_e": 2.68}, "Ga": {"coordination": 4.8, "bond_A": 1.952, "bader_charge_e": 1.97}, "O": {"coordination": 3.3, "bond_A": 2.104, "bader_charge_e": -1.37}}}, "r²SCAN": {"a_b_c_A": [5.185, 5.025, 5.055]}, "PBEsol": {"a_b_c_A": [5.168, 5.007, 5.038]}, "LDA": {"a_b_c_A": [5.125, 4.968, 4.995]}, "gap_eV": {"r²SCAN+rVV10": 4.3, "r²SCAN": 4.33, "PBEsol": 3.76, "LDA": 3.77, "HSE06": 5.45}, "last_filled_and_first_empty_levels'_shifts_from_the_polar_phase_eV": {"HSE06": [0.0, -0.03]}, "lowest_sites_found": [{"what": "anion vacancy", "bonded_sites": ["Al", "Zr", "Zr"], "nearest_dopant_A": 2.1, "nearest_vacancy_A": 4.8}, {"what": "anion vacancy", "bonded_sites": ["Al", "Ga", "Hf", "Hf"], "nearest_dopant_A": 2.2, "nearest_vacancy_A": 4.8}]}, "tetragonal (P4₂/nmc)": {"search": "PET-MAD relaxed 179 starts, of which 176 kept this phase, and r²SCAN+rVV10 refined 17.", "r²SCAN+rVV10": {"a_b_c_A": [5.206, 5.079, 5.034], "volume_per_cation_site_A3": 33.27, "by_element": {"Al": {"coordination": 4.5, "bond_A": 1.841, "bader_charge_e": 2.58}, "Hf": {"coordination": 6.4, "bond_A": 2.121, "bader_charge_e": 2.73}, "Zr": {"coordination": 6.6, "bond_A": 2.146, "bader_charge_e": 2.69}, "Ga": {"coordination": 4.0, "bond_A": 1.851, "bader_charge_e": 1.97}, "O": {"coordination": 3.1, "bond_A": 2.089, "bader_charge_e": -1.37}}, "rms_shift_from_the_pure_phase_A": 0.37, "share_of_Hf_and_Zr_with_eight_bonds_of_those_that_vacancies_allow": 0.48}, "r²SCAN": {"a_b_c_A": [5.232, 5.091, 5.044]}, "PBEsol": {"a_b_c_A": [5.193, 5.074, 5.032]}, "LDA": {"a_b_c_A": [5.132, 5.032, 4.996]}, "gap_eV": {"r²SCAN+rVV10": 4.36, "r²SCAN": 4.37, "PBEsol": 3.86, "LDA": 3.85, "HSE06": 5.52}, "last_filled_and_first_empty_levels'_shifts_from_the_polar_phase_eV": {"HSE06": [0.02, 0.07]}, "lowest_sites_found": [{"what": "anion vacancy", "bonded_sites": ["Ga", "Hf", "Zr", "Zr"], "nearest_dopant_A": 2.1, "nearest_vacancy_A": 5.7}, {"what": "anion vacancy", "bonded_sites": ["Al", "Ga", "Hf", "Zr"], "nearest_dopant_A": 2.1, "nearest_vacancy_A": 5.7}]}, "non-polar orthorhombic (Pbcn)": {"search": "PET-MAD relaxed 403 starts, of which 98 kept this phase, and r²SCAN+rVV10 refined 15.", "not_found": "In r²SCAN+rVV10 it relaxed to a structure nearer to the tetragonal phase. It ended 0.36 Å rms from the pure tetragonal phase, with 3 atoms over 0.7 Å from its sites, and 50% of the way to the polar phase. That end lies at -3.9 meV per formula unit from the polar phase."}}, "r²SCAN+rVV10_structure_of_the_polar_phase": {"cell_A": [[10.498, 0.0, 0.0], [0.0, 10.016, 0.0], [0.0, 0.0, 10.103]], "fractional_positions": {"Al": "0.0004 0.0017 0.0102; 0.5367 0.4956 0.5160", "Hf": "0.0179 0.0094 0.4944; 0.9769 0.2316 0.7504; 0.0081 0.5007 0.5019; 0.9928 0.7502 0.2431; 0.2629 0.2499 0.5036; 0.2582 0.7244 0.4706; 0.4904 0.2741 0.2776; 0.4799 0.2447 0.7548; 0.5260 0.5177 0.9877; 0.4910 0.7330 0.2517; 0.7157 0.9987 0.7568; 0.7621 0.2405 0.9967; 0.7640 0.2327 0.4972; 0.7715 0.7472 0.9953", "Zr": "0.9865 0.2384 0.2408; 0.0173 0.5095 0.9959; 0.9880 0.7504 0.7453; 0.2417 0.0154 0.2397; 0.2297 0.0255 0.7622; 0.2724 0.2717 0.0263; 0.2366 0.5121 0.7403; 0.2687 0.7329 0.9928; 0.5047 0.0203 0.0240; 0.5078 0.0040 0.4995; 0.7355 0.0056 0.2481; 0.7365 0.5055 0.2500; 0.7437 0.5053 0.7472; 0.7633 0.7408 0.4980", "Ga": "0.2100 0.5024 0.2590; 0.5031 0.7077 0.7228", "O": "0.1437 0.1488 0.1252; 0.1159 0.1421 0.3734; 0.1267 0.1541 0.6253; 0.0842 0.0946 0.8793; 0.0729 0.4039 0.1702; 0.1769 0.4107 0.4304; 0.0630 0.4092 0.6810; 0.1860 0.4154 0.9211; 0.1456 0.6399 0.1256; 0.0976 0.6350 0.3729; 0.1411 0.6457 0.6181; 0.1157 0.6495 0.8712; 0.0813 0.9032 0.1382; 0.1727 0.8936 0.3933; 0.0874 0.9031 0.6585; 0.2882 0.8569 0.8355; 0.3984 0.1408 0.1466; 0.3627 0.1164 0.3855; 0.3777 0.0988 0.6360; 0.3492 0.1186 0.8981; 0.3236 0.3718 0.1922; 0.4300 0.3634 0.4464; 0.3135 0.3380 0.6831; 0.4351 0.3529 0.9269; 0.4107 0.6406 0.0933; 0.3345 0.6234 0.3254; 0.3952 0.6150 0.5940; 0.3803 0.6138 0.8517; 0.3396 0.8903 0.1078; 0.4159 0.8450 0.4159; 0.6415 0.1395 0.1250; 0.6132 0.1410 0.3779; 0.6283 0.1330 0.6288; 0.5977 0.1424 0.8813; 0.5719 0.4132 0.1656; 0.6697 0.3960 0.4215; 0.5674 0.4047 0.6779; 0.6890 0.4115 0.9231; 0.6492 0.6472 0.1229; 0.5981 0.6269 0.3763; 0.6419 0.6233 0.6136; 0.6216 0.6515 0.8623; 0.5679 0.9080 0.1868; 0.6740 0.9033 0.4269; 0.5443 0.8840 0.6768; 0.6612 0.9051 0.9344; 0.8930 0.1021 0.1085; 0.8656 0.1054 0.3674; 0.8833 0.0982 0.6165; 0.8369 0.1181 0.8578; 0.8197 0.3389 0.1726; 0.9250 0.3404 0.4202; 0.8196 0.3382 0.6672; 0.9357 0.3381 0.9252; 0.8952 0.6123 0.1248; 0.8569 0.6069 0.3765; 0.8902 0.6114 0.6254; 0.8697 0.6119 0.8746; 0.8246 0.8451 0.1719; 0.9282 0.8465 0.4200; 0.8122 0.8410 0.6796; 0.9338 0.8603 0.9209"}}, "notes_on_the_results": {"doubts": ["The cell that is listed as the polar phase is strongly distorted, and lies 25% of the way to the tetragonal phase. The other energies count from it.", "The cell that is listed as tetragonal is so only on average. It has distorted with the cell's own period, and only 48% of the Hf and Zr that could have eight bonds keep them. An undistorted tetragonal phase would lie higher."]}, "run_times": ["one phase's search with PET-MAD, and its r²SCAN+rVV10 relaxations in our DFT code, 20 runs (94 atoms): 493 to 12,311 s each on 8 vCPUs (AMD EPYC, Intel Xeon).", "tighter r²SCAN+rVV10 relaxations of the phases in our DFT code, 12 runs (94 atoms): 51 to 383 s each on 8 vCPUs (AMD EPYC, Intel Xeon).", "r²SCAN+rVV10 single points in our DFT code, with a search for lower electronic states and Bader charges (94 atoms): 3,095 s on 8 vCPUs (Intel Xeon).", "the phases, bands and saddle relaxed again in r²SCAN, in our DFT code, with steps from PET-MAD (94 atoms): 2,465 s on 8 vCPUs (Intel Xeon).", "tighter r²SCAN relaxations of the phases in our DFT code (94 atoms): 511 s on 8 vCPUs (Intel Xeon).", "r²SCAN single points in our DFT code, with a search for lower electronic states (94 atoms): 841 s on 8 vCPUs (Intel Xeon).", "the phases, bands and saddle relaxed again in PBEsol, in our DFT code, with steps from PET-MAD (94 atoms): 1,648 s on 8 vCPUs (Intel Xeon).", "tighter PBEsol relaxations of the phases in our DFT code (94 atoms): 422 s on 8 vCPUs (Intel Xeon).", "PBEsol single points in our DFT code, with a search for lower electronic states (94 atoms): 343 s on 8 vCPUs (Intel Xeon).", "the phases, bands and saddle relaxed again in LDA, in our DFT code, with steps from PET-MAD (94 atoms): 2,054 s on 8 vCPUs (Intel Xeon).", "tighter LDA relaxations of the phases in our DFT code (94 atoms): 526 s on 8 vCPUs (Intel Xeon).", "LDA single points in our DFT code, with a search for lower electronic states (94 atoms): 274 s on 8 vCPUs (Intel Xeon).", "HSE06 single points in our DFT code, with a search for lower electronic states (94 atoms): 59 s on one H100.", "r²SCAN+rVV10 single points in our DFT code, with a search for lower electronic states, 2 runs (94 atoms): 342 to 516 s each on 8 vCPUs (Intel Xeon)."]}